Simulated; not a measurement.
{"formula": "C15H10N2OS", "space_group": "P-1", "property": "spin–orbit splittings at the band edges", "method": {"name": "r²SCAN with spin–orbit coupling", "program": "dft", "known_error": "In our tests on 11 semiconductors with no atom heavier than tellurium, r²SCAN's split-off energies were typically 5% under the measured ones (in Carrier and Wei, arXiv:cond-mat/0403409), while its gaps are usually too narrow, and its spin splittings have had only one test against measurement (Sakano et al., arXiv:1205.3005)."}, "notes": ["The bands, and so the gap, were made self-consistent with spin–orbit coupling, with no atom moved.", "The crystal has an inversion, which with time reversal keeps every level twofold, so no band's spins are split.", "Coordinates of k are in the reciprocal axes of the conventional cell.", "The remaining notes are on the crystal's structure and ground state.", "In a crystal of molecules, the gap in r²SCAN+rVV10 was typically 35 to 45% narrower than by G₀W₀ in our tests."], "structure": {"cell": {"a": 6.918, "b": 8.07, "c": 11.406, "alpha": 87.11, "beta": 77.39, "gamma": 72.16}, "sites": [["C", "2i", 0.0279, 0.2391, 0.4673], ["C", "2i", 0.0494, 0.5453, 0.6831], ["C", "2i", 0.0886, 0.3544, 0.3838], ["C", "2i", 0.1236, 0.0888, 0.8055], ["C", "2i", 0.1122, 0.7732, 0.0408], ["C", "2i", 0.1709, 0.7766, 0.5168], ["C", "2i", 0.1983, 0.6668, 0.9375], ["C", "2i", 0.235, 0.8495, 0.0914], ["C", "2i", 0.2497, 0.5588, 0.6671], ["C", "2i", 0.3194, 0.0381, 0.725], ["C", "2i", 0.3094, 0.6755, 0.5833], ["C", "2i", 0.4063, 0.6401, 0.8857], ["C", "2i", 0.4005, 0.4453, 0.7367], ["C", "2i", 0.4444, 0.8213, 0.0384], ["C", "2i", 0.4728, 0.2814, 0.0641], ["H", "2i", 0.0004, 0.4556, 0.7485], ["H", "2i", 0.137, 0.1602, 0.5183], ["H", "2i", 0.1005, 0.6099, 0.9016], ["H", "2i", 0.2436, 0.3663, 0.3692], ["H", "2i", 0.2193, 0.8679, 0.453], ["H", "2i", 0.3219, 0.3775, 0.8077], ["H", "2i", 0.3105, 0.3064, 0.1077], ["H", "2i", 0.4641, 0.6884, 0.5703], ["H", "2i", 0.4579, 0.1236, 0.9241], ["H", "2i", 0.4759, 0.6518, 0.3225], ["O", "2i", 0.4891, 0.462, 0.2124], ["N", "2i", 0.0903, 0.1893, 0.8991], ["N", "2i", 0.4805, 0.0036, 0.6599], ["S", "2i", 0.0868, 0.9704, 0.218]], "relaxed_in": "r²SCAN+rVV10", "starting_structure": "a measured one from the Crystallography Open Database"}, "values": {"r²SCAN_gap_without_the_coupling_eV": 2.35, "r²SCAN_gap_with_the_coupling_eV": 2.35, "valence_top_at": "zone-boundary point k = (0.5, 0.5, 0.5)", "conduction_bottom_at": "near k = (0.17, 0.25, −0.42)", "valence_spin_splitting_meV": 0, "valence_spin_splitting_coefficient_α_eV_Å": 0, "conduction_spin_splitting_meV": 0, "conduction_spin_splitting_coefficient_α_eV_Å": 0}, "ground_state": {"method": "r²SCAN+rVV10", "program": "dft", "energy_above_hull_meV_per_atom": 271, "magnetic_order": "none"}, "notes_on_the_results": {"notes": ["Without the coupling, neither edge is a threefold level that lies clear of the other bands, so no split-off energy is given.", "The remaining notes are on the crystal's structure and ground state.", "Its volume ends 7% smaller than in the measured structure from which it began. The calculation leaves out thermal and zero-point expansion."]}, "run_times": {"this_property": ["r²SCAN single point, 2 runs (58 atoms): 18 s (18 k-points) and 28 s (80 k-points) on 16 vCPUs (Intel Xeon).", "r²SCAN single point with band energies, 2 runs (58 atoms, 18 k-points): 15 s (bands at 38 k-points) and 51 s (bands at 96 k-points) on 16 vCPUs (Intel Xeon).", "r²SCAN+SOC single point with band energies (58 atoms, 18 k-points, with a search for the band edges over many further k-points): 76 s on 16 vCPUs (Intel Xeon).", "Together these used 50 vCPU-minutes."]}}